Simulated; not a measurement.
{"formula": "RbLiBe2Br6", "space_group": "R-3", "property": "relaxed structure and formation energy", "method": {"name": "r²SCAN+rVV10", "program": "dft"}, "notes": ["A learned potential took the relaxation's first steps, and DFT finished it. No distortion of lower symmetry was looked for, except any that an order of spins or orbitals brings, so the crystal may be unstable against one.", "The hull is built from a list of measured and predicted phases of these elements, in the same method. Most of those were relaxed by a learned potential and then loosely by DFT, which in a few left the potential's cell as it was.", "The formation energy is relative to bcc Rb, bcc Li, hcp Be and solid Br₂.", "Our list of phases has no other structure of this formula, so none was compared.", "The gap of a halide in r²SCAN+rVV10 is typically 25 to 35% too narrow, by our tests."], "structure": {"cell": {"a": 6.89, "c": 22.255}, "sites": [["Rb", "3a", 0, 0, 0], ["Li", "3b", 0, 0, 0.5], ["Be", "6c", 0, 0, 0.236], ["Br", "18f", 0.0107, 0.3918, 0.9066]], "relaxed_in": "r²SCAN+rVV10", "before_relaxation": {"source": "a calculated one from the Alexandria database", "space_group": "R-3", "cell": {"a": 6.986, "c": 23.776}, "sites": [["Rb", "3a", 0, 0, 0], ["Li", "3b", 0, 0, 0.5], ["Be", "6c", 0, 0, 0.235], ["Br", "18f", 0.0137, 0.3942, 0.9053]]}}, "values": {"formation_energy_eV_per_atom": -1.387, "energy_above_hull_meV_per_atom": 72, "cohesive_energy_eV_per_atom": 3.3, "band_gap_eV": 5.37, "gap_is_direct": false, "least_direct_gap_eV": 5.4, "density_g_per_cm3": 3.21, "volume_Å3_per_atom": 30.5, "magnetic_order": "none", "dimensions_of_bonding": 3, "is_polar": false, "nearest_neighbours_Å": {"Be–Br": 2.08, "Li–Br": 2.74, "Rb–Br": 3.38}, "neighbours": {"Rb": "6 Br at 3.38 Å [RbBr₆ octahedron, angles 86 to 94°]", "Li": "6 Br at 2.74 Å [LiBr₆ octahedron]", "Be": "3 Br at 2.08 Å [BeBr₃ trigonal plane]", "Br": "1 Be at 2.08 Å, 1 Li at 2.74 Å and 1 Rb at 3.38 Å"}, "lowest_mixture_of_other_formulas": [{"formula": "RbBeBr3", "space_group": "C2/m", "share_of_atoms": 0.5, "formation_energy_eV_per_atom": -1.536, "structure_is_from": "OQMD"}, {"formula": "Li2BeBr4", "space_group": "Pnma", "share_of_atoms": 0.35, "formation_energy_eV_per_atom": -1.486, "structure_is_by_analogy": true}, {"formula": "BeBr2", "space_group": "Ibam", "share_of_atoms": 0.15, "formation_energy_eV_per_atom": -1.137, "structure_is_from": "the Materials Project"}], "energy_above_that_mixture_meV_per_atom": 72}, "notes_on_the_results": {"notes": ["Through its 6 Br, Li shares corners with 6 Be. Through its 3 Br, Be shares corners with 3 Li. That count leaves out Rb.", "No moments survive from a start with parallel spins.", "The band gap is indirect, from a point near k = (0.52, −0.43, 0.17) to Γ. The least direct gap lies at Γ. Here k is in the reciprocal axes of the conventional cell."], "on_the_method": {"known_error": "On compounds with a large volume per atom in our tests, it missed measured formation enthalpies by 0.06 eV per atom and volumes by 1.7% on average. Its competing phases and elements may have used any of our builds. Put on one zero, their energies agreed within 0.13 meV per atom in nine of ten, but about one magnetic run in fifty ended in another state."}}, "run_times": {"relaxation_and_ground_state": ["The learned potential PET-MAD, first guess at the structure, which DFT may not use (10 atoms): 17 s on 4 vCPUs (AMD EPYC).", "r²SCAN+rVV10 single point (10 atoms, 32 k-points, spin-polarised): 11 s on 4 vCPUs (Intel Xeon).", "r²SCAN+rVV10 single point (10 atoms, 196 k-points): 3 s on 16 vCPUs (Intel Xeon).", "r²SCAN+rVV10 relaxation (10 atoms, 32 k-points, 7 steps): 15 s on 4 vCPUs (Intel Xeon).", "r²SCAN+rVV10 single point with band energies (10 atoms, 36 k-points, bands at 51 k-points): 7 s on 16 vCPUs (Intel Xeon).", "r²SCAN+rVV10 single point with band energies (10 atoms, 36 k-points, bands at 26 k-points): 14 s on 4 vCPUs (Intel Xeon).", "Together these used 6.5 vCPU-minutes."]}}